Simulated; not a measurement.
{"formula": "Y3Ir2PdIn3", "space_group": "P-62m", "property": "relaxed structure and formation energy", "method": {"name": "r²SCAN", "program": "dft", "known_error": "On alloys and other crystals with few anions or none in our tests, it missed measured formation enthalpies by 0.05 eV per atom and volumes by 1.5% on average. Its competing phases and elements may have used any of our builds. Put on one zero, their energies agreed within 0.13 meV per atom in nine of ten, but about one magnetic run in fifty ended in another state."}, "notes": ["A learned potential took the relaxation's first steps, and DFT finished it. No distortion of lower symmetry was looked for, except any that an order of spins or orbitals brings, so the crystal may be unstable against one.", "The values with spin–orbit coupling rest on a further run, with no atom moved. All the others leave it out.", "The hull is built from a list of measured and predicted phases of these elements, in the same method. Most of those were relaxed by a learned potential and then loosely by DFT, which in a few left the potential's cell as it was.", "In our tests the cohesive energies of 22 transition metals missed by 0.4 eV per atom on average, and a compound carries its elements' errors in proportion.", "The states at the Fermi level are averaged over about 0.1 eV.", "Our list of phases has no other structure of this formula, so none was compared."], "structure": {"cell": {"a": 7.523, "c": 3.911}, "sites": [["Y", "3f", 0.4131, 0, 0], ["Ir", "2d", "1/3", "2/3", 0.5], ["Pd", "1a", 0, 0, 0], ["In", "3g", 0.7432, 0, 0.5]], "relaxed_in": "r²SCAN", "before_relaxation": {"source": "a calculated one from the Open Quantum Materials Database", "space_group": "P-62m", "cell": {"a": 7.596, "c": 3.902}, "sites": [["Y", "3f", 0.411, 0, 0], ["Ir", "2d", "1/3", "2/3", 0.5], ["Pd", "1a", 0, 0, 0], ["In", "3g", 0.7409, 0, 0.5]]}}, "values": {"formation_energy_eV_per_atom": -0.845, "energy_above_hull_meV_per_atom": 0, "cohesive_energy_eV_per_atom": 5.06, "band_gap_eV": 0.0, "states_at_fermi_level_per_eV_per_atom": 0.59, "unenhanced_sommerfeld_coefficient_mJ_per_K2_per_mol_of_atoms": 1.39, "density_g_per_cm3": 9.55, "volume_Å3_per_atom": 21.3, "magnetic_order": "none", "formation_energy_with_spin_orbit_eV_per_atom": -0.836, "band_gap_with_spin_orbit_eV": 0.0, "states_at_fermi_level_with_spin_orbit_per_eV_per_atom": 0.6, "dimensions_of_bonding": 3, "is_polar": false, "nearest_neighbours_Å": {"Pd–In": 2.75, "Ir–In": 2.84, "Y–Ir": 2.99}, "neighbours": {"Y": "4 Ir at 2.99 Å, 1 Pd at 3.11 Å and 6 In (2 at 3.16 and 4 at 3.35 Å)", "Ir": "3 In at 2.84 Å and 6 Y at 2.99 Å", "Pd": "6 In at 2.75 Å and 3 Y at 3.11 Å", "In": "2 Pd at 2.75 Å, 2 Ir at 2.84 Å, 6 Y (2 at 3.16 and 4 at 3.35 Å) and 2 In at 3.35 Å"}, "shortest_distances_of_other_pairs_Å": {"Y–Y": 3.91, "Ir–Ir": 3.91, "Pd–Pd": 3.91}, "lowest_mixture_of_other_formulas": [{"formula": "YIrIn", "space_group": "P-62m", "share_of_atoms": 0.667, "formation_energy_eV_per_atom": -0.803, "structure_is_by_analogy": true}, {"formula": "YPdIn", "space_group": "P-62m", "share_of_atoms": 0.333, "formation_energy_eV_per_atom": -0.903, "structure_is_from": "the Materials Project"}], "energy_above_that_mixture_meV_per_atom": -9}, "notes_on_the_results": {"notes": ["The formation energy is relative to hcp Y (ferromagnetic in r²SCAN, unlike the real metal; the moments lower that metal by about 40 meV per Y atom), fcc Ir, fcc Pd (ferromagnetic in r²SCAN, unlike the real metal; the moments lower that metal by about 10 meV per Pd atom) and tetragonal In.", "The relaxed crystal is itself among the listed phases, one from OQMD.", "No lower state came from starting with parallel or opposed spins."]}, "run_times": {"relaxation_and_ground_state": ["The learned potential PET-MAD, first guess at the structure, which DFT may not use (9 atoms): 11 s on 4 vCPUs (Intel Xeon).", "r²SCAN single point, 11 runs: from 8 s (9 atoms, 250 k-points, light settings) to 43 s (18 atoms, 5×5×5 k-mesh, spin-polarised, light settings) on 4 vCPUs (AMD EPYC), summing to 3.6 min.", "r²SCAN single point (18 atoms, 162 k-points, spin-polarised, light settings): 29 s on 16 vCPUs (AMD EPYC).", "r²SCAN relaxation (9 atoms, 250 k-points, 5 steps): 27 s on 4 vCPUs (AMD EPYC).", "r²SCAN single point with band energies (9 atoms, 270 k-points, bands at 128 k-points): 13 s on 16 vCPUs (AMD EPYC).", "r²SCAN single point with density of states (9 atoms, 128 k-points, 1,024-point k-mesh for the density of states): 24 s on 4 vCPUs (AMD EPYC).", "r²SCAN+SOC single point with density of states (9 atoms, 128 k-points, 1,024-point k-mesh for the density of states): 26 s on 16 vCPUs (AMD EPYC).", "Together these used 37 vCPU-minutes."]}}